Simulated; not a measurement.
{"formula": "KPb2PuBr8", "space_group": "P2/m", "property": "orbital make-up of the electronic states", "method": {"name": "r²SCAN+U (U = 1 eV on Pu), with Löwdin's projections of the states", "program": "dft", "known_error": "We haven't tested it with a U on an f shell, and without a U another choice of orbitals often changes a share by 10 to 60% of itself, and typically moves a centre by 0.1 eV, or by 0.3 for an early metal's d and 0.7 for a metal's p."}, "notes": ["The DFT code projects the states on free atoms' orbitals, made orthogonal by Löwdin's method, and our own script averages over energy, so counts and shares are approximate.", "A shell's centre is the mean energy of the middle 80% of its filled states, over all its element's atoms, and its marks are the means around their 10% and 90% points. Its count includes its share of the bonds, so a formally empty shell has one too.", "Energies are from the valence-band top, and states are counted down to −12 eV, or −17 for K 3p, Pb 6s, Pb 6p, Pu 6d and Br 4p. A shell may have gaps between its marks, so its centre is a mean and needn't be a level. Weight in a distant band can pull a mark far out, and the centre too.", "The U lowers the filled states of the shell that it acts on and raises the empty ones, so these figures depend on its size.", "In reality the 5f states of Pu are much changed by spin–orbit coupling and by correlation, which are left out, so their figures are only a rough guide.", "The shares of the highest filled and the lowest empty state are means over any states that are degenerate with them. Those within 0.3 eV can differ, since a flatter band nearby can outweigh that state.", "The rest of the states lies in shells that aren't named, such as most elements' outer s, or in no orbital, as between the atoms. Most metals' empty p shells aren't projected on, so their neighbours' counts and shares take in part of that weight.", "The d shell of Pu is wide enough to take in part of the neighbours' states, so its weight in the filled states can be too high.", "These states are calculated without spin–orbit coupling, which would split Br 4p and Pb 6p.", "The remaining notes are on the crystal's structure and ground state.", "Without spin–orbit coupling, the gap in r²SCAN+U of a compound of Pb, Bi or Po can be far wider than the real one, as it is in PbTe and Bi₂Te₃.", "With spin–orbit coupling a gap in r²SCAN+U is usually too narrow, so it needn't be nearer the real one than the gap without.", "r²SCAN+U can choose the wrong magnetic order, or give one to a crystal that really has none."], "caution": "The crystal's structure or ground state is in some doubt; see the notes after the results.", "structure": {"cell": {"a": 6.893, "b": 9.181, "c": 7.177, "beta": 90.65}, "sites": [["K", "1a", 0, 0, 0], ["Pb", "2l", 0.5, 0.2461, 0.5], ["Pu", "1b", 0, 0.5, 0], ["Br", "2m", 0.2641, 0, 0.6335], ["Br", "2n", 0.2395, 0.5, 0.6682], ["Br", "4o", 0.2481, 0.2748, 0.1506]], "relaxed_in": "r²SCAN+U (U = 1 eV on Pu)", "starting_structure": "a calculated one from the Alexandria database"}, "values": {"filled_shells": {"K 3p": {"electrons_per_atom": 6.0, "centre_eV": -12.37, "lower_mark_eV": -12.4, "upper_mark_eV": -12.4}, "Pb 6s": {"electrons_per_atom": 2.0, "centre_eV": -6.78, "lower_mark_eV": -7.8, "upper_mark_eV": -1.2}, "Pb 6p": {"electrons_per_atom": 1.3, "centre_eV": null, "lower_mark_eV": null, "upper_mark_eV": -1.9}, "Pu 6d": {"electrons_per_atom": 1.8, "centre_eV": null, "lower_mark_eV": null, "upper_mark_eV": -1.5}, "Pu 5f": {"electrons_per_atom": 5.2, "centre_eV": -0.58, "lower_mark_eV": -1.8, "upper_mark_eV": 0.0}, "Br 4p": {"electrons_per_atom": 5.4, "centre_eV": -1.8, "lower_mark_eV": -3.0, "upper_mark_eV": -0.9}}, "shares_within_0.3_eV_of_the_valence_band_top_percent": {"Pu 5f": 82, "Br 4p": 16, "Pb 6s": 1, "the rest": 1}, "shares_within_0.3_eV_of_the_conduction_band_bottom_percent": {"Pu 5f": 92, "Br 4p": 6, "Pb 6p": 1, "the rest": 1}, "shares_of_the_highest_filled_state_percent": {"Pu 5f": 86, "Br 4p": 12, "Pb 6s": 1, "the rest": 1}, "shares_of_the_lowest_empty_state_percent": {"Pu 5f": 92, "Br 4p": 4, "Pb 6p": 2, "the rest": 2}, "other_spins_edge_below_the_valence_band_top_eV": 0.41, "other_spins_edge_above_the_conduction_band_bottom_eV": 1.13, "top_and_bottom_have_opposite_spins": false}, "ground_state": {"method": "r²SCAN+U", "program": "dft", "energy_above_hull_meV_per_atom": 37, "magnetic_order": "ferromagnetic", "kind_of_order_is_decided_in_this_method": false}, "notes_on_the_results": {"notes": ["Part of Pb 6p lies far down, among the s bands, which pull its lower mark down to −13.7 eV, and can pull its centre too, which comes out at −3.78 eV, so neither is given as a value.", "Part of Pu 6d lies far down, among the s bands, which pull its lower mark down to −14.1 eV, and can pull its centre too, which comes out at −4.49 eV, so neither is given as a value.", "The highest energy at which K 3p holds most of the states is −12.35 eV, and the next band begins 4.80 eV above that.", "The remaining notes are on the crystal's structure and ground state.", "The ground state's moments on plutonium are the spins alone, without the orbital moments that spin–orbit coupling brings. The real moments on plutonium, and their order, may be quite different, or they may vanish.", "The magnetic order is undecided, since the lowest states are too close to rank with confidence.", "An order of the f orbitals strains the crystal by up to 0.4% and shifts atoms by up to 0.02 Å, which is averaged out in the structure that is given.", "The electrons with a U may settle in several states, and this is the lowest that a search found in this cell."]}, "run_times": {"this_property": ["r²SCAN+U single point with density of states (12 atoms, 48 k-points, 384-point k-mesh for the density of states, spin-polarised): 2.6 min on 16 vCPUs (Intel Xeon)."]}}